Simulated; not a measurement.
{"formula": "SrMgAu2Zn2", "space_group": "P-3m1", "property": "relaxed structure and formation energy", "method": {"name": "r²SCAN", "program": "our DFT code", "known_error": "On alloys and other crystals with few anions or none in our tests, it missed measured formation enthalpies by 0.05 eV per atom and volumes by 1.5% on average. Its competing phases and elements may have used one too. Put on one zero, their energies agreed within 0.13 meV per atom in nine of ten, but about one magnetic run in fifty ended in another state."}, "notes": ["A learned potential took the relaxation's first steps, and DFT finished it. No distortion of lower symmetry was looked for, except any that an order of spins or orbitals brings, so the crystal may be unstable against one.", "The values with spin–orbit coupling rest on a further run, with no atom moved. All the others leave it out. In our tests on six compounds, our DFT code and VASP differed by 0.01 eV per atom on average in the coupling's effect on the formation energy.", "The hull is built from a list of measured and predicted phases of these elements, in the same method. Most of those were relaxed by a learned potential and then loosely by DFT, which in a few left the potential's cell as it was.", "In our tests the cohesive energies of 22 transition metals missed by 0.4 eV per atom on average, and a compound carries its elements' errors in proportion.", "The states at the Fermi level are averaged over about 0.1 eV.", "The formation energy is relative to fcc Sr (ferromagnetic in r²SCAN, unlike the real metal; the moments lower that metal by about 8 meV per Sr atom), hcp Mg, fcc Au and hcp Zn.", "Our list of phases has no other structure of this formula, so none was compared."], "structure": {"cell": {"a": 4.485, "c": 7.256}, "sites": [["Sr", "1a", 0, 0, 0], ["Mg", "1b", 0, 0, 0.5], ["Au", "2d", "1/3", "2/3", 0.3045], ["Zn", "2d", "1/3", "2/3", 0.687]], "relaxed_in": "r²SCAN", "before_relaxation": {"source": "a calculated one from the Alexandria database", "space_group": "P-3m1", "cell": {"a": 4.528, "c": 7.346}, "sites": [["Sr", "1a", 0, 0, 0], ["Mg", "1b", 0, 0, 0.5], ["Au", "2d", "1/3", "2/3", 0.3022], ["Zn", "2d", "1/3", "2/3", 0.6898]]}}, "values": {"formation_energy_eV_per_atom": -0.562, "energy_above_hull_meV_per_atom": 0, "cohesive_energy_eV_per_atom": 2.78, "band_gap_eV": 0.0, "states_at_fermi_level_per_eV_per_atom": 0.41, "unenhanced_sommerfeld_coefficient_mJ_per_K2_per_mol_of_atoms": 0.97, "density_g_per_cm3": 8.36, "volume_Å3_per_atom": 21.07, "magnetic_order": "none", "formation_energy_with_spin_orbit_eV_per_atom": -0.577, "band_gap_with_spin_orbit_eV": 0.0, "states_at_fermi_level_with_spin_orbit_per_eV_per_atom": 0.41, "dimensions_of_bonding": 3, "is_polar": false, "nearest_neighbours_Å": {"Au–Zn": 2.59, "Mg–Zn": 2.92, "Sr–Au": 3.4}, "neighbours": {"Sr": "6 Au at 3.40 Å, 6 Zn at 3.44 Å and 2 Mg at 3.63 Å", "Mg": "6 Zn at 2.92 Å, 6 Au at 2.95 Å and 2 Sr at 3.63 Å", "Au": "4 Zn (3 at 2.59 and 1 at 2.78 Å), 3 Mg at 2.95 Å and 3 Sr at 3.40 Å", "Zn": "4 Au (3 at 2.59 and 1 at 2.78 Å), 3 Mg at 2.92 Å and 3 Sr at 3.44 Å"}, "shortest_distances_of_other_pairs_Å": {"Zn–Zn": 3.75, "Au–Au": 3.84}, "lowest_mixture_of_other_formulas": [{"formula": "SrMgAu2Zn", "space_group": "I-4m2", "share_of_atoms": 0.703, "formation_energy_eV_per_atom": -0.619, "structure_is_from": "Alexandria"}, {"formula": "Sr4Zn51", "space_group": "R-3", "share_of_atoms": 0.18, "formation_energy_eV_per_atom": -0.219, "structure_is_from": "the Materials Project"}, {"formula": "SrAu2Zn2", "space_group": "I4/mmm", "share_of_atoms": 0.065, "formation_energy_eV_per_atom": -0.558, "structure_is_from": "OQMD"}, {"formula": "MgAu", "space_group": "Pm-3m", "share_of_atoms": 0.052, "formation_energy_eV_per_atom": -0.61, "structure_is_from": "the Materials Project"}], "energy_above_that_mixture_meV_per_atom": -20}, "notes_on_the_results": {"notes": ["The relaxed crystal is itself among the listed phases, one from Alexandria.", "No lower state came from starting with parallel spins."]}, "run_times": {"relaxation_and_ground_state": ["The learned potential PET-MAD, first guess at the structure, which DFT may not use (6 atoms): 11 s on 4 vCPUs (AMD EPYC).", "Our DFT code, r²SCAN single point, 5 runs (6 atoms): from 9 s (288 k-points, light settings) to 15 s (847 k-points) on 4 vCPUs (AMD EPYC), summing to 55 s.", "Our DFT code, r²SCAN relaxation (6 atoms, 375 k-points, 5 steps): 18 s on 4 vCPUs (AMD EPYC).", "Our DFT code, r²SCAN relaxation (6 atoms, 847 k-points, 4 steps): 8 s on 16 vCPUs (AMD EPYC).", "Our DFT code, r²SCAN single point with band energies (6 atoms, 450 k-points, bands at 237 k-points): 23 s on 4 vCPUs (AMD EPYC).", "Our DFT code, r²SCAN single point with density of states (6 atoms, 196 k-points, 1,568-point k-mesh for the density of states): 16 s on 4 vCPUs (AMD EPYC).", "Our DFT code, r²SCAN+SOC single point with density of states (6 atoms, 196 k-points, 1,568-point k-mesh for the density of states): 17 s on 16 vCPUs (AMD EPYC).", "Together these used 15 vCPU-minutes."]}}